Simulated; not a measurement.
{"formula": "Ca2Ta2O6F", "space_group": "Fd-3m", "property": "relaxed structure and formation energy", "method": {"name": "r²SCAN", "program": "dft", "known_error": "On oxides and halides in our tests, it missed measured formation enthalpies by 0.07 eV per atom and volumes by 1% on average. Its competing phases and elements may have used one too. Put on one zero, their energies agreed within 0.13 meV per atom in nine of ten, but about one magnetic run in fifty ended in another state."}, "notes": ["The values with spin–orbit coupling rest on a further run, with no atom moved and the spins started along c. All the others leave it out.", "The hull is built from a list of measured and predicted phases of these elements, in the same method. Most of those were relaxed by a learned potential and then loosely by DFT, which in a few left the potential's cell as it was.", "In our tests the cohesive energies of 22 transition metals missed by 0.4 eV per atom on average, and a compound carries its elements' errors in proportion.", "The formation energy is relative to fcc Ca, bcc Ta, O₂ molecules and F₂ molecules.", "Our list of phases has no other structure of this formula, so none was compared.", "Without a U, r²SCAN can turn an insulating oxide or halide with moments into a metal.", "r²SCAN can give a metal moments that are too large, or that the real one lacks, and can choose the wrong order."], "caution": "Some of these results are doubtful; see the notes after them.", "values": {"formation_energy_eV_per_atom": -3.307, "energy_above_hull_meV_per_atom": 77, "cohesive_energy_eV_per_atom": 6.76, "band_gap_eV": 0.0, "states_at_fermi_level_per_eV_per_atom": 0.14, "unenhanced_sommerfeld_coefficient_mJ_per_K2_per_mol_of_atoms": 0.34, "density_g_per_cm3": 6.71, "volume_Å3_per_atom": 12.54, "magnetic_order": "ferromagnetic", "kind_of_order_is_decided_in_this_method": false, "net_moment_μB_per_formula_unit": 0.99, "formation_energy_with_spin_orbit_eV_per_atom": -3.306, "band_gap_with_spin_orbit_eV": 0.0, "states_at_fermi_level_with_spin_orbit_per_eV_per_atom": 0.17, "dimensions_of_bonding": 3, "is_polar": false, "nearest_neighbours_Å": {"Ta–O": 2.02, "Ca–F": 2.24}, "neighbours": {"Ca": "2 F at 2.24 Å (180° apart) and 6 O at 2.51 Å", "Ta": "6 O at 2.02 Å [TaO₆ octahedron, angles 82 to 98°]", "O": "2 Ta at 2.02 Å (129° apart) and 2 Ca at 2.51 Å", "F": "4 Ca at 2.24 Å"}, "shortest_distances_of_other_pairs_Å": {"Ca–Ca": 3.65, "Ca–Ta": 3.65, "Ta–Ta": 3.65}, "lowest_mixture_of_other_formulas": [{"formula": "Ca2Ta2O7", "space_group": "P2_1", "share_of_atoms": 0.6, "formation_energy_eV_per_atom": -3.328, "structure_is_by_analogy": true}, {"formula": "CaTa2O6", "space_group": "Pnma", "share_of_atoms": 0.245, "formation_energy_eV_per_atom": -3.29, "structure_is_from": "the Materials Project"}, {"formula": "CaF2", "space_group": "Fm-3m", "share_of_atoms": 0.136, "formation_energy_eV_per_atom": -4.245, "structure_is_from": "the Materials Project"}, {"formula": "Ta", "space_group": "P-42_1m", "share_of_atoms": 0.018, "formation_energy_eV_per_atom": -0.01, "lies_below_the_elements_reference": true, "structure_is_from": "the Materials Project"}], "energy_above_that_mixture_meV_per_atom": 77}, "measured": ["Measured at an unlisted temperature: a = 10.421 Å (Siegrist et al., Materials Research Bulletin, 1997; COD 9012068). The relaxed volume is 2.5% smaller. In the measured cell, the relaxed fractional coordinates put every atom within 0.17 Å of its measured place. One Ca atom's 6 nearest O in the measured crystal lie at a mean of 2.65 Å, and in the relaxed one the same atoms lie at a mean of 2.51 Å. One Ta atom's 6 nearest O in the measured crystal lie at a mean of 1.97 Å, and in the relaxed one the same atoms lie at a mean of 2.02 Å. Either the calculation or the measurement may be at fault, since published coordinates are often much less sure than the cell.", "Measured: volume 12.86 Å³/atom (diffraction)."], "structure": {"origin_choice": 2, "cell": {"a": 10.333}, "sites": [["Ca", "16c", 0, 0, 0], ["Ta", "16d", 0.5, 0.5, 0.5], ["O", "48f", 0.4166, 0.125, 0.125], ["F", "8a", 0.125, 0.125, 0.125]], "relaxed_in": "r²SCAN", "before_relaxation": {"source": "a measured one from the Crystallography Open Database", "space_group": "Fd-3m", "origin_choice": 2, "cell": {"a": 10.421}, "sites": [["Ca", "16c", 0, 0, 0], ["Ta", "16d", 0.5, 0.5, 0.5], ["O", "48f", 0.4327, 0.125, 0.125], ["F", "8a", 0.125, 0.125, 0.125]]}}, "notes_on_the_results": {"notes": ["DFT reaches this structure both by itself and after a learned potential has taken the relaxation's first steps. No distortion of lower symmetry was looked for, except any that an order of spins or orbitals brings, so the crystal may be unstable against one.", "The states at the Fermi level are averaged over about 0.1 eV. Its bands overlap so little that this average may be what gives it most of them, so they and the Sommerfeld coefficient are only rough.", "The relaxed crystal is itself among the listed phases, one from the Materials Project, and the Materials Project or the COD lists a sample in its space group.", "The magnetic order is undecided, since a rougher run with opposed spins, which are slight within the atomic spheres, ended near or below parallel spins and wasn't followed up.", "The Ta ions lie on a symmetry axis and, by a rough count from the net moment, may have their d level partly filled, and no run started from a Jahn–Teller distortion that alternates from ion to ion. So r²SCAN could have missed a gap that needs such a distortion, or an order of the orbitals or charges.", "It has no gap, as the valence and conduction bands overlap, by at least 0.07 eV.", "With spin–orbit coupling it has no gap, as the valence and conduction bands, of both spins together, overlap by at least 0.09 eV. Without it there is none, as they overlap by at least 0.03 eV. The two overlaps come from different k-points, so a change in them needn't all be the coupling's."]}, "run_times": {"relaxation_and_ground_state": ["r²SCAN single point, 10 runs (22 atoms): from 8 s (3×3×3 k-mesh, spin-polarised) to 42 s (4×4×4 k-mesh, spin-polarised, light settings) on 4 vCPUs (Intel Xeon), summing to 3.3 min.", "r²SCAN single point, 6 runs (spin-polarised): from 10 s (22 atoms, 7×7×7 k-mesh) to 18 s (44 atoms, 32 k-points, light settings) on 16 vCPUs, summing to 89 s.", "r²SCAN relaxation, 6 runs (22 atoms): from 6 s (5×5×5 k-mesh, 5 steps) to 18 s (5×5×5 k-mesh, spin-polarised, 5 steps) on 16 vCPUs, summing to 67 s.", "r²SCAN single point with band energies, 4 runs (22 atoms, 7×7×7 k-mesh, spin-polarised): from 13 s (bands at 47 k-points) to 30 s (bands at 109 k-points) on 16 vCPUs, summing to 78 s.", "r²SCAN single point with density of states (22 atoms, 4×4×4 k-mesh, 8×8×8 k-mesh for the density of states, spin-polarised): 10 s on 16 vCPUs (Intel Xeon).", "r²SCAN+SOC single point with density of states (22 atoms, 4×4×4 k-mesh, 8×8×8 k-mesh for the density of states): 2.3 min on 16 vCPUs (Intel Xeon).", "r²SCAN+SOC single point with band energies (22 atoms, 4×4×4 k-mesh, bands at 12 k-points): 52 s on 16 vCPUs (AMD EPYC).", "Together these used 2.2 vCPU-hours."]}}